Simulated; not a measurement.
{"film": "amorphous In–Ga–Zn oxide (In:Ga:Zn = 3:2:1)", "defect": "an oxygen vacancy", "method": "Plane-wave PAW DFT in VASP 6.6.1, with the potentials In_d, Ga_d_GW, Zn, O and H, at 450 eV, in a periodic amorphous cell of about 72 metal atoms, made self-consistent at the one k-point (¼, ¼, ¼). Each run begins with a rough one in PBEsol, which in a charged cell gives a BRMIX warning, as it starts from neutral atoms. Every run is a single point at a structure that r²SCAN relaxed in our DFT code, in a cell that a learned potential had quenched. A defect's structure is a minimum from a search about one site. It needn't be the lowest there, nor its charge the stable one. The cell has one defect for about 100 O, and a uniform background cancels any charge. Its O are matched to the perfect film's by the least movement, which also names any vacant site, and a distance from the defect is from the nearest of that site and its H. r²SCAN and LAK are meta-GGAs, and HSE06 is a screened hybrid. A shift is a core electron's binding energy, as XPS sees it, less its element's mean in the perfect cell. An initial-state shift has no hole, and is that of the depth of r²SCAN's 1s level, for the metals too. A shift with the hole comes from the cost in total energy of taking an electron from one atom's O 1s, In 3d, Ga 2p or Zn 2p shell and out of the cell, while the valence electrons relax, without spin, and the atoms and the other core electrons are held. That cost less the 1s level's depth is set against its mean over eight O, or two atoms of that metal, drawn at random from the perfect cell, and the difference is added to the initial-state shift. A defect's cell is aligned with the perfect one on the levels of the half of the atoms that lie furthest from the defect. The atoms described are any hydroxyl's O, the nearest metal to any H on metal and, where electrons are trapped, the nearby metal or pair of metals whose spheres gain most s electrons in r²SCAN. Beside an H, those must also match the metals that hold the electrons in our DFT code. If that leaves no O or no metal, the most changed one is added, which is that within 4 Å whose 1s level the defect moves most, up or down. In, Ga and Zn count as bonded to O within 2.65, 2.35 and 2.5 Å, and to H within 2.45, 2.2 and 2.25, and H to O within 1.3.", "film's_making": "The film is modelled by 8 cubic, periodic and stoichiometric cells of 174 atoms, with no surface and no hydrogen of their own. A learned potential cooled each from a melt, at 10 K/ps from 1,900 to 700 K, at no pressure. r²SCAN relaxed the cells to zero pressure, though a cube keeps a shear stress of about 1 GPa, and aged them: it put a vacancy (neutral, and +2) or a proton at each O, or a hydride beside each metal atom, relaxed, undid that and relaxed again, and kept any form that was over 0.04 eV lower with no O–O or metal–metal bond. A wider search can still find lower ones. A sputtered or ALD film isn't made so, and its structure may differ.", "known_errors": "An initial-state shift can have the wrong sign beside a defect: in our first 450 or so defects, r²SCAN's hole added 0.4 to 1.0 eV at a hydroxyl, and took 0.3 to 1.0 eV from a metal with trapped electrons, 0.2 ± 0.1 from a hydride's metal and 0.1 ± 0.2 from an O beside a vacancy. Beside a charged defect that was alone, with no free carriers, the shifts would be roughly 0.2 eV higher for each positive charge and lower for each negative one, which can be 100% of them, and that isn't added. The few drawn atoms leave the zero of the shifts with a hole unsure by about 0.04 eV, or 8% of a shift of 0.5 eV. In five defects' cells, a cutoff of 600 eV or four k-points moved r²SCAN's shifts by at most 0.01 eV, or 2% of their mean size. Between gases, such shifts were within about 5% of those of PySCF with all electrons, though each metal had only two or three gases. No larger cell was tried, and no second code has repeated a film.", "lab_check": "Against hydroxyls' measured O 1s shifts in eight crystalline hydroxides and oxyhydroxides, r²SCAN's were 14% (0.16 eV) off on average, mostly too small, which passes our bar of 25%. LAK's and HSE06's were 12% off. In amorphous InGaZnO₄, ZnGa₂O₄ and ZnAl₂O₄, seven separations of O 1s from a metal's line, less the same in that metal's own oxide, were 92% (0.23 eV) off in r²SCAN, which misses that bar, though the sources themselves scatter by 0.1 to 0.3 eV. The shifts of metal–metal bonds in GaSe and InSe had the right sign and were 33% too small, but are too few for a test. No shift at a vacancy or a hydride was checked.", "series": "XPS shifts: oxygen vacancies in amorphous In–Ga–Zn oxide (In:Ga:Zn = 3:2:1)", "cell": {"name": "cell 1, site 154", "atoms_with_no_defect": "In36 Ga24 Zn12 O102", "side_Å": 13.07, "film's_density_g/cm³": 6.15}, "charge": "+2", "metals_about_the_vacant_site_in_the_perfect_film": "In3Ga", "atoms_within_4_Å_of_the_defect_or_described_below,_by_their_numbers_in_this_cell,_xyz_in_Å": "the vacant site: 0.00 0.00 0.00; O 101: 0.61 0.32 1.76; In 30: -0.64 -1.57 1.17; O 142: -1.63 0.67 -1.72; In 31: -0.43 -0.84 -2.34; In 8: 2.37 -0.18 0.90; O 166: -0.95 -2.24 -0.96; Ga 50: -1.43 2.21 -0.81; O 76: 1.39 -2.21 0.94; O 83: -2.46 -0.56 1.34; O 78: 2.62 1.07 -0.88; O 131: 1.55 -1.08 -2.71; O 130: 0.00 3.27 -0.56; O 163: -2.04 2.49 0.99; Ga 55: 3.12 -0.34 -1.96; In 2: -2.49 1.06 2.65; Zn 61: 0.92 0.96 3.58; O 132: 3.60 -1.42 -0.46", "about_this_form": ["A wider search in r²SCAN has since found a lower form at this site and charge."], "atoms": [{"line": "O 1s of atom 101", "is": "the most changed O within 4 Å", "neighbours_(and_how_many_O_each_metal_has)": "Zn at 1.95 Å (5 O), In at 2.02 Å (5 O), In at 2.34 Å (6 O)", "from_the_defect_Å": 1.89, "in_the_perfect_film": "Ga at 1.84 Å (4 O), Zn at 1.89 Å (5 O), In at 2.00 Å (5 O)", "moved_from_there_Å": 1.68, "initial-state_shift_in_r²SCAN_eV": -0.38, "of_which_the_change_from_the_perfect_film_eV": -0.43, "shift_with_the_hole_eV": {"r²SCAN": -0.66, "LAK": -0.65, "HSE06": -0.69}}, {"line": "In 3d of atom 8", "is": "the most changed metal within 4 Å", "neighbours": "O at 2.02, 2.16, 2.19, 2.21 and 2.25 Å; nearest metal Ga at 2.96 Å", "from_the_defect_Å": 2.54, "in_the_perfect_film": "O at 2.00, 2.09, 2.15, 2.17 and 2.20 Å; nearest metal Ga at 2.82 Å", "moved_from_there_Å": 0.5, "initial-state_shift_in_r²SCAN_eV": 0.21, "of_which_the_change_from_the_perfect_film_eV": 0.19, "shift_with_the_hole_eV": {"r²SCAN": 0.19, "LAK": 0.21, "HSE06": 0.17}}], "other_atoms_within_4_Å": {"columns": "the atom (and its neighbours), its distance from the defect in Å, its initial-state shift in r²SCAN, and the change in that from the perfect film, in eV", "rows": ["In 30 (6 O) 2.06 0.06 0.16", "O 142 (In2Ga) 2.47 0.41 0.28", "In 31 (4 O, was 5 O) 2.53 0.44 0.10", "O 166 (In2Ga) 2.61 -0.01 0.05", "Ga 50 (4 O) 2.76 0.06 0.08", "O 76 (In3Zn) 2.77 -0.03 0.01", "O 83 (In3) 2.86 -0.22 0.09", "O 78 (In3Ga) 2.96 -0.23 0.01", "O 131 (In2Ga) 3.30 0.53 0.08", "O 130 (In2Ga) 3.32 -0.26 0.02", "O 163 (In3Ga) 3.37 0.17 -0.25", "Ga 55 (4 O) 3.70 -0.01 -0.14", "In 2 (6 O) 3.79 0.05 0.04", "Zn 61 (5 O) 3.82 -0.05 0.03", "O 132 (In2GaZn) 3.90 0.19 -0.19"]}, "initial-state_shifts_in_r²SCAN_of_the_cell's_101_O": {"mean_change_from_the_perfect_film_of_the_10_within_4_Å_eV": -0.03, "greatest_eV": {"here": 0.97, "at_the_same_sites_in_the_perfect_film": 1.12}, "number_over_+0.8_eV": {"here": 1, "at_the_same_sites_in_the_perfect_film": 1}}, "rough_addition_to_the_shifts_beside_the_defect_if_it_were_alone,_with_no_background_or_free_carriers,_as_a_point_charge_in_the_film's_calculated_static_permittivity_eV": 0.36, "mean_seconds_for_one_hole_on_16_vCPUs,_with_the_last_two_starting_from_r²SCAN's_orbitals": {"the start in PBEsol": 266, "r²SCAN": 424, "LAK": 532, "HSE06": 2759}, "run_times": ["r²SCAN ground state, with core levels and field gradients, in VASP, 2 runs (173 to 174 atoms): 734 to 916 s each on 16 vCPUs (AMD EPYC, Intel Xeon).", "single points with a core hole in r²SCAN, then LAK, then HSE06, in VASP, 2 runs (173 atoms): 3,623 to 4,344 s each on 16 vCPUs (AMD EPYC, Intel Xeon).", "LAK ground state, with core levels and field gradients, in VASP (173 atoms): 624 s on 16 vCPUs (AMD EPYC).", "HSE06 ground state, with core levels and field gradients, in VASP (173 atoms): 2,600 s on 16 vCPUs (Intel Xeon)."]}